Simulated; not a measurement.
{"material": "amorphous Ga₀.₅Ta₀.₅O₁.₄₅N₀.₃₆ on GaN", "family": "amorphous insulators on GaN and silicon carbide", "design": {"channel": "GaN", "host": "Ga", "guest": "Ta", "share": 0.5, "nitrogen": 0.2}, "what": "one periodic stack of amorphous Ga₀.₅Ta₀.₅O₁.₄₅N₀.₃₆ and GaN(0001), with two interfaces", "formula": "Ga140Ta20H18N136O65", "method": "Quenched from the melt with the learned potential PET-MAD, and partly relaxed in r²SCAN with the channel's inner planes held. The barriers use this stack's line-up, HSE06 edges for the channel, and dielectric-dependent PBE0 edges for the vibrating glass. The channel is two mirrored halves, whose backs are capped with hydrogen and face each other across a gap.", "check_against_measurements": {"summary": "Barriers for holes were compared with 18 photoemission values from three groups, mostly of simple oxides on GaN. A change of insulator within one group's values was 0.63 eV off, against 1.03 eV for predicting no change, but among the metal oxides alone it was hardly better than predicting no change. Barriers for electrons failed the same check (1.6 eV off, no better than no change), and oxynitrides, the interface's own dipole and the other properties are unchecked.", "properties": {"barrier for holes": {"bar": "missed, with an error in a change of 0.63 eV, where 0.5 was allowed and predicting no change gives 1.03", "least_change_taken_as_resolved": "0.65 eV"}}, "failed": {"barrier for electrons": "an error in a change of 1.63 eV, against a bar of 0.50 and 1.60 for predicting no change"}}, "known_limit": "Against 12 measured cases on GaN and SiC, ten of this method's conduction edges were within about 0.8 eV, as often high as low. MgO's was about 3 eV too low, and that of an oxide of Al and Ti 1.5 eV too high. So a change in the barrier for electrons between insulators was no better than predicting none.", "caveats": ["By our own rule, a cell is partly crystallised if its cations' strongest Bragg peak is over half a perfect crystal's. Glassy ones have 0.15 to 0.4 of it, and some lie between.", "The hybrid's gaps of these glasses can miss those of real films by about 2 eV either way. Silica's is 9.9 eV against a measured 8.9 (Afanas'ev and Stesmans, 2000), and MgO's barriers on GaN are 2.3 eV for holes and 0.1 for electrons, against a measured 1.2 and 2.8 (Supardan and colleagues, 2019)."], "against_photoemission": "This very pair wasn't compared. In the check's Ga₂O₃ on GaN, the insulator's conduction edge over the channel's valence edge is 0.38 eV below one group's measured value, and the barrier for holes is within 0.1 eV of one group's measured value. In the check's Ta₂O₅ on GaN, the insulator's conduction edge over the channel's valence edge is 0.78 eV above one group's measured value, and the barrier for holes is 0.44 eV above one group's measured value. Nitrogen moves the valence edge, and this design may miss by another amount.", "quench_ps": 13.8, "partly_crystallised": false, "strongest_bragg_peak_of_the_cations": 0.213, "barriers_ev": {"electrons": 1.262, "holes": 0.264}, "r2scan_gap_at_one_k_point_ev": 1.227, "largest_force_left_ev_angstrom": 0.078, "structure_from_learned_potential": {"lattice_angstrom": [[9.567, 5.524, 0.0], [-9.567, 5.524, 0.0], [0.0, 0.0, 46.326]], "sites_fractional": [["Ga", 0.0111, 0.5038, 0.605], ["Ga", 0.1694, 0.834, 0.6034], ["Ga", 0.0014, 0.0005, 0.6065], ["Ga", 0.1716, 0.3327, 0.6058], ["Ga", 0.338, 0.6715, 0.6045], ["Ga", 0.3355, 0.1639, 0.6035], ["Ga", 0.5045, 0.5065, 0.6035], ["Ga", 0.6726, 0.8426, 0.6056], ["Ga", 0.4988, 0.0013, 0.605], ["Ga", 0.6702, 0.3385, 0.6082], ["Ga", 0.8384, 0.6702, 0.6087], ["Ga", 0.8433, 0.1749, 0.607], ["N", 0.1726, 0.6693, 0.5902], ["N", 0.3358, 0.0008, 0.5897], ["N", 0.1683, 0.1661, 0.5918], ["N", 0.3352, 0.5014, 0.592], ["N", 0.5055, 0.8381, 0.5909], ["N", 0.5035, 0.3364, 0.5923], ["N", 0.6745, 0.6743, 0.5927], ["N", 0.8387, 0.0072, 0.5919], ["N", 0.6713, 0.1719, 0.5944], ["N", 0.8392, 0.5036, 0.5939], ["N", 0.999, 0.8335, 0.592], ["N", 0.0076, 0.3364, 0.5914], ["Ga", 0.1674, 0.6669, 0.5489], ["Ga", 0.3336, 0.9997, 0.5485], ["Ga", 0.1661, 0.1662, 0.5496], ["Ga", 0.3329, 0.4999, 0.5495], ["Ga", 0.5009, 0.8341, 0.5493], ["Ga", 0.501, 0.3335, 0.5497], ["Ga", 0.6691, 0.6689, 0.55], ["Ga", 0.8342, 0.0013, 0.5499], ["Ga", 0.6677, 0.1677, 0.5507], ["Ga", 0.8342, 0.501, 0.5506], ["Ga", 0.999, 0.8331, 0.5499], ["Ga", 0.0008, 0.3334, 0.5495], ["N", 0.0, 0.5, 0.5358], ["N", 0.1667, 0.8333, 0.5358], ["N", 0.0, 0.0, 0.5358], ["N", 0.1667, 0.3333, 0.5358], ["N", 0.3333, 0.6667, 0.5358], ["N", 0.3333, 0.1667, 0.5358], ["N", 0.5, 0.5, 0.5358], ["N", 0.6667, 0.8333, 0.5358], ["N", 0.5, 0.0, 0.5358], ["N", 0.6667, 0.3333, 0.5358], ["N", 0.8333, 0.6667, 0.5358], ["N", 0.8333, 0.1667, 0.5358], ["Ga", 0.0, 0.5, 0.4935], ["Ga", 0.1667, 0.8333, 0.4935], ["Ga", 0.0, 0.0, 0.4935], ["Ga", 0.1667, 0.3333, 0.4935], ["Ga", 0.3333, 0.6667, 0.4935], ["Ga", 0.3333, 0.1667, 0.4935], ["Ga", 0.5, 0.5, 0.4935], ["Ga", 0.6667, 0.8333, 0.4935], ["Ga", 0.5, 0.0, 0.4935], ["Ga", 0.6667, 0.3333, 0.4935], ["Ga", 0.8333, 0.6667, 0.4935], ["Ga", 0.8333, 0.1667, 0.4935], ["N", 0.1667, 0.6667, 0.4797], ["N", 0.3333, 1.0, 0.4797], ["N", 0.1667, 0.1667, 0.4797], ["N", 0.3333, 0.5, 0.4797], ["N", 0.5, 0.8333, 0.4797], ["N", 0.5, 0.3333, 0.4797], ["N", 0.6667, 0.6667, 0.4797], ["N", 0.8333, 1.0, 0.4797], ["N", 0.6667, 0.1667, 0.4797], ["N", 0.8333, 0.5, 0.4797], ["N", 0.0, 0.8333, 0.4797], ["N", 1.0, 0.3333, 0.4797], ["Ga", 0.1667, 0.6667, 0.4375], ["Ga", 0.3333, 1.0, 0.4375], ["Ga", 0.1667, 0.1667, 0.4375], ["Ga", 0.3333, 0.5, 0.4375], ["Ga", 0.5, 0.8333, 0.4375], ["Ga", 0.5, 0.3333, 0.4375], ["Ga", 0.6667, 0.6667, 0.4375], ["Ga", 0.8333, 1.0, 0.4375], ["Ga", 0.6667, 0.1667, 0.4375], ["Ga", 0.8333, 0.5, 0.4375], ["Ga", 0.0, 0.8333, 0.4375], ["Ga", 1.0, 0.3333, 0.4375], ["N", 0.0, 0.5, 0.4236], ["N", 0.1667, 0.8333, 0.4236], ["N", 0.0, 0.0, 0.4236], ["N", 0.1667, 0.3333, 0.4236], ["N", 0.3333, 0.6667, 0.4236], ["N", 0.3333, 0.1667, 0.4236], ["N", 0.5, 0.5, 0.4236], ["N", 0.6667, 0.8333, 0.4236], ["N", 0.5, 0.0, 0.4236], ["N", 0.6667, 0.3333, 0.4236], ["N", 0.8333, 0.6667, 0.4236], ["N", 0.8333, 0.1667, 0.4236], ["Ga", 0.0, 0.5, 0.3814], ["Ga", 0.1667, 0.8333, 0.3814], ["Ga", 0.0, 0.0, 0.3814], ["Ga", 0.1667, 0.3333, 0.3814], ["Ga", 0.3333, 0.6667, 0.3814], ["Ga", 0.3333, 0.1667, 0.3814], ["Ga", 0.5, 0.5, 0.3814], ["Ga", 0.6667, 0.8333, 0.3814], ["Ga", 0.5, 0.0, 0.3814], ["Ga", 0.6667, 0.3333, 0.3814], ["Ga", 0.8333, 0.6667, 0.3814], ["Ga", 0.8333, 0.1667, 0.3814], ["N", 0.1667, 0.6667, 0.3676], ["N", 0.3333, 1.0, 0.3676], ["N", 0.1667, 0.1667, 0.3676], ["N", 0.3333, 0.5, 0.3676], ["N", 0.5, 0.8333, 0.3676], ["N", 0.5, 0.3333, 0.3676], ["N", 0.6667, 0.6667, 0.3676], ["N", 0.8333, 1.0, 0.3676], ["N", 0.6667, 0.1667, 0.3676], ["N", 0.8333, 0.5, 0.3676], ["N", 0.0, 0.8333, 0.3676], ["N", 1.0, 0.3333, 0.3676], ["H", 0.3333, 1.0, 0.3456], ["H", 0.1667, 0.1667, 0.3456], ["H", 0.3333, 0.5, 0.3456], ["H", 0.5, 0.8333, 0.3456], ["H", 0.6667, 0.6667, 0.3456], ["H", 0.6667, 0.1667, 0.3456], ["H", 0.8333, 0.5, 0.3456], ["H", 0.0, 0.8333, 0.3456], ["H", 1.0, 0.3333, 0.3456], ["Ga", 0.9978, 0.4967, 0.001], ["Ga", 0.1681, 0.83, 0.0021], ["Ga", 0.0005, 0.0034, 0.0008], ["Ga", 0.1601, 0.3312, 0.0008], ["Ga", 0.3359, 0.6663, 0.0002], ["Ga", 0.3296, 0.1655, 0.9993], ["Ga", 0.4977, 0.4998, 0.9994], ["Ga", 0.6645, 0.8364, 0.9985], ["Ga", 0.4984, 0.0017, 0.0015], ["Ga", 0.6622, 0.3347, 0.0007], ["Ga", 0.8278, 0.665, 0.0009], ["Ga", 0.8273, 0.1666, 0.0007], ["N", 0.1665, 0.663, 0.014], ["N", 0.3302, 0.9983, 0.0143], ["N", 0.1649, 0.1673, 0.0144], ["N", 0.3293, 0.4972, 0.0135], ["N", 0.4982, 0.8341, 0.0142], ["N", 0.4956, 0.3337, 0.0144], ["N", 0.6653, 0.6704, 0.0139], ["N", 0.8321, 0.0007, 0.0131], ["N", 0.6641, 0.1695, 0.0148], ["N", 0.8325, 0.5004, 0.0135], ["N", 0.9993, 0.8327, 0.013], ["N", 0.9946, 0.3307, 0.0147], ["Ga", 0.1671, 0.6659, 0.0563], ["Ga", 0.3334, 0.0005, 0.0563], ["Ga", 0.1671, 0.1669, 0.0562], ["Ga", 0.3332, 0.4995, 0.0558], ["Ga", 0.5, 0.8334, 0.0561], ["Ga", 0.4992, 0.3334, 0.056], ["Ga", 0.6662, 0.6674, 0.0559], ["Ga", 0.8328, 0.9997, 0.0557], ["Ga", 0.6667, 0.1675, 0.0565], ["Ga", 0.8331, 0.4998, 0.0561], ["Ga", 0.9998, 0.8333, 0.056], ["Ga", 0.9994, 0.3327, 0.0565], ["N", 0.0, 0.5, 0.0699], ["N", 0.1667, 0.8333, 0.0699], ["N", 0.0, 0.0, 0.0699], ["N", 0.1667, 0.3333, 0.0699], ["N", 0.3333, 0.6667, 0.0699], ["N", 0.3333, 0.1667, 0.0699], ["N", 0.5, 0.5, 0.0699], ["N", 0.6667, 0.8333, 0.0699], ["N", 0.5, 0.0, 0.0699], ["N", 0.6667, 0.3333, 0.0699], ["N", 0.8333, 0.6667, 0.0699], ["N", 0.8333, 0.1667, 0.0699], ["Ga", 0.0, 0.5, 0.1121], ["Ga", 0.1667, 0.8333, 0.1121], ["Ga", 0.0, 0.0, 0.1121], ["Ga", 0.1667, 0.3333, 0.1121], ["Ga", 0.3333, 0.6667, 0.1121], ["Ga", 0.3333, 0.1667, 0.1121], ["Ga", 0.5, 0.5, 0.1121], ["Ga", 0.6667, 0.8333, 0.1121], ["Ga", 0.5, 0.0, 0.1121], ["Ga", 0.6667, 0.3333, 0.1121], ["Ga", 0.8333, 0.6667, 0.1121], ["Ga", 0.8333, 0.1667, 0.1121], ["N", 0.1667, 0.6667, 0.1259], ["N", 0.3333, 1.0, 0.1259], ["N", 0.1667, 0.1667, 0.1259], ["N", 0.3333, 0.5, 0.1259], ["N", 0.5, 0.8333, 0.1259], ["N", 0.5, 0.3333, 0.1259], ["N", 0.6667, 0.6667, 0.1259], ["N", 0.8333, 1.0, 0.1259], ["N", 0.6667, 0.1667, 0.1259], ["N", 0.8333, 0.5, 0.1259], ["N", 0.0, 0.8333, 0.1259], ["N", 1.0, 0.3333, 0.1259], ["Ga", 0.1667, 0.6667, 0.1682], ["Ga", 0.3333, 1.0, 0.1682], ["Ga", 0.1667, 0.1667, 0.1682], ["Ga", 0.3333, 0.5, 0.1682], ["Ga", 0.5, 0.8333, 0.1682], ["Ga", 0.5, 0.3333, 0.1682], ["Ga", 0.6667, 0.6667, 0.1682], ["Ga", 0.8333, 1.0, 0.1682], ["Ga", 0.6667, 0.1667, 0.1682], ["Ga", 0.8333, 0.5, 0.1682], ["Ga", 0.0, 0.8333, 0.1682], ["Ga", 1.0, 0.3333, 0.1682], ["N", 0.0, 0.5, 0.182], ["N", 0.1667, 0.8333, 0.182], ["N", 0.0, 0.0, 0.182], ["N", 0.1667, 0.3333, 0.182], ["N", 0.3333, 0.6667, 0.182], ["N", 0.3333, 0.1667, 0.182], ["N", 0.5, 0.5, 0.182], ["N", 0.6667, 0.8333, 0.182], ["N", 0.5, 0.0, 0.182], ["N", 0.6667, 0.3333, 0.182], ["N", 0.8333, 0.6667, 0.182], ["N", 0.8333, 0.1667, 0.182], ["Ga", 0.0, 0.5, 0.2243], ["Ga", 0.1667, 0.8333, 0.2243], ["Ga", 0.0, 0.0, 0.2243], ["Ga", 0.1667, 0.3333, 0.2243], ["Ga", 0.3333, 0.6667, 0.2243], ["Ga", 0.3333, 0.1667, 0.2243], ["Ga", 0.5, 0.5, 0.2243], ["Ga", 0.6667, 0.8333, 0.2243], ["Ga", 0.5, 0.0, 0.2243], ["Ga", 0.6667, 0.3333, 0.2243], ["Ga", 0.8333, 0.6667, 0.2243], ["Ga", 0.8333, 0.1667, 0.2243], ["N", 0.1667, 0.6667, 0.2381], ["N", 0.3333, 1.0, 0.2381], ["N", 0.1667, 0.1667, 0.2381], ["N", 0.3333, 0.5, 0.2381], ["N", 0.5, 0.8333, 0.2381], ["N", 0.5, 0.3333, 0.2381], ["N", 0.6667, 0.6667, 0.2381], ["N", 0.8333, 1.0, 0.2381], ["N", 0.6667, 0.1667, 0.2381], ["N", 0.8333, 0.5, 0.2381], ["N", 0.0, 0.8333, 0.2381], ["N", 1.0, 0.3333, 0.2381], ["H", 0.3333, 1.0, 0.2601], ["H", 0.1667, 0.1667, 0.2601], ["H", 0.3333, 0.5, 0.2601], ["H", 0.5, 0.8333, 0.2601], ["H", 0.6667, 0.6667, 0.2601], ["H", 0.6667, 0.1667, 0.2601], ["H", 0.8333, 0.5, 0.2601], ["H", 0.0, 0.8333, 0.2601], ["H", 1.0, 0.3333, 0.2601], ["Ta", 0.6339, 0.4994, 0.6684], ["N", 0.9921, 0.4406, 0.7559], ["O", 0.8335, 0.672, 0.9597], ["O", 0.4295, 0.4568, 0.8006], ["Ta", 0.4984, 0.8407, 0.6671], ["O", 0.9334, 0.33, 0.9044], ["O", 0.1492, 0.8781, 0.8424], ["O", 0.8117, 0.1785, 0.9606], ["O", 0.8588, 0.2958, 0.8543], ["O", 0.2033, 0.122, 0.8031], ["O", 0.5684, 0.8573, 0.7842], ["Ga", 0.9735, 0.8379, 0.6703], ["N", 0.348, 0.7506, 0.8558], ["N", 0.4995, 0.3494, 0.9112], ["Ta", 0.2672, 0.5849, 0.8796], ["O", 0.0383, 0.1436, 0.7571], ["Ga", 0.9091, 0.4697, 0.7244], ["O", 0.527, 0.5322, 0.6436], ["Ga", 0.2885, 0.2477, 0.6675], ["O", 0.1455, 0.789, 0.9606], ["O", 0.3212, 0.2813, 0.7496], ["O", 0.3103, 0.0094, 0.744], ["O", 0.7855, 0.9262, 0.7422], ["Ga", 0.979, 0.2736, 0.7686], ["O", 0.6106, 0.7075, 0.8238], ["Ga", 0.1893, 0.1889, 0.9426], ["O", 0.8275, 0.6631, 0.6513], ["O", 0.3209, 0.1956, 0.8607], ["O", 0.5217, 0.8697, 0.9082], ["O", 0.5509, 0.0035, 0.7447], ["Ta", 0.3867, 0.1926, 0.7257], ["O", 0.4777, 0.1303, 0.6908], ["Ga", 0.187, 0.2435, 0.8713], ["O", 0.036, 0.503, 0.6943], ["Ta", 0.5132, 0.2283, 0.882], ["Ta", 0.5147, 0.6375, 0.7859], ["O", 0.9992, 0.1236, 0.858], ["O", 0.1854, 0.3157, 0.647], ["N", 0.9783, 0.1877, 0.6963], ["Ga", 0.0392, 0.0024, 0.7808], ["O", 0.3519, 0.6719, 0.7895], ["N", 0.2225, 0.7391, 0.7533], ["O", 0.6671, 0.0166, 0.6886], ["Ga", 0.9744, 0.3127, 0.9426], ["O", 0.3921, 0.5846, 0.9049], ["O", 0.0964, 0.6241, 0.8107], ["Ta", 0.4016, 0.8754, 0.7696], ["N", 0.6415, 0.864, 0.9584], ["O", 0.4423, 0.0541, 0.8563], ["N", 0.5712, 0.1414, 0.9101], ["Ga", 0.0967, 0.6597, 0.6689], ["O", 0.9756, 0.9813, 0.6462], ["Ga", 0.8433, 0.025, 0.6677], ["O", 0.3383, 0.6694, 0.9593], ["O", 0.9736, 0.6069, 0.8635], ["Ta", 0.6434, 0.4969, 0.9324], ["O", 0.0597, 0.5056, 0.6434], ["Ta", 0.862, 0.4386, 0.8809], ["Ta", 0.0032, 0.8287, 0.9449], ["Ga", 0.9545, 0.0478, 0.7221], ["O", 0.6772, 0.3683, 0.8649], ["O", 0.87, 0.9571, 0.8022], ["O", 0.6397, 0.3535, 0.9614], ["O", 0.1194, 0.296, 0.9613], ["Ta", 0.8603, 0.1483, 0.8741], ["O", 0.5165, 0.0401, 0.9624], ["Ta", 0.8154, 0.7496, 0.7334], ["O", 0.0205, 0.4867, 0.9608], ["O", 0.6761, 0.887, 0.6451], ["N", 0.1099, 0.8113, 0.6943], ["N", 0.6968, 0.983, 0.8561], ["Ga", 0.1729, 0.644, 0.9448], ["O", 0.2046, 0.415, 0.8608], ["Ga", 0.1377, 0.8383, 0.7351], ["O", 0.4591, 0.9764, 0.6442], ["Ta", 0.7642, 0.8701, 0.8358], ["O", 0.1495, 0.6049, 0.9066], ["O", 0.3213, 0.1341, 0.6429], ["O", 0.8634, 0.6078, 0.7262], ["O", 0.4905, 0.7111, 0.6955], ["O", 0.8048, 0.0651, 0.9114], ["Ga", 0.4881, 0.1872, 0.9431], ["O", 0.6652, 0.3708, 0.6481], ["Ga", 0.234, 0.7763, 0.8297], ["O", 0.5623, 0.2484, 0.7392], ["Ga", 0.2704, 0.3072, 0.7856], ["N", 0.5223, 0.5444, 0.96], ["O", 0.2294, 0.0908, 0.6937], ["Ga", 0.5049, 0.9224, 0.8681], ["N", 0.3197, 0.1541, 0.9592], ["Ta", 0.6216, 0.1316, 0.7123], ["O", 0.239, 0.4436, 0.6957], ["O", 0.6611, 0.6667, 0.9145], ["Ga", 0.742, 0.9916, 0.7734], ["Ga", 0.0071, 0.7887, 0.8696], ["O", 0.3463, 0.932, 0.8034], ["O", 0.0217, 0.0004, 0.9598], ["Ta", 0.6432, 0.0141, 0.935], ["Ta", 0.5267, 0.6878, 0.9361], ["O", 0.8057, 0.1681, 0.782], ["O", 0.3738, 0.6945, 0.6434], ["N", 0.997, 0.8579, 0.755], ["N", 0.8757, 0.8813, 0.6982], ["N", 0.1574, 0.8251, 0.6433], ["Ta", 0.2918, 0.9662, 0.6705], ["O", 0.1406, 0.2222, 0.9086], ["O", 0.8067, 0.5007, 0.9136], ["N", 0.0314, 0.8422, 0.9072], ["O", 0.3675, 0.8637, 0.6911], ["N", 0.4454, 0.3658, 0.6916], ["Ta", 0.4249, 0.5295, 0.7089], ["Ta", 0.1507, 0.5689, 0.7779], ["O", 0.1531, 0.3834, 0.7885], ["O", 0.6799, 0.6772, 0.7654], ["O", 0.6455, 0.6026, 0.7043], ["O", 0.7824, 0.2998, 0.7085], ["Ta", 0.0559, 0.3495, 0.6739], ["Ga", 0.2884, 0.0574, 0.8325], ["O", 0.4199, 0.5605, 0.7477], ["O", 0.8921, 0.1994, 0.646], ["O", 0.861, 0.8076, 0.8563]]}, "structure_after_r2scan": {"lattice_angstrom": [[9.567, 5.524, 0.0], [-9.567, 5.524, 0.0], [0.0, 0.0, 46.326]], "sites_fractional": [["Ga", 0.0112, 0.5001, 0.606], ["Ga", 0.1625, 0.831, 0.6062], ["Ga", 0.9959, 0.9974, 0.6055], ["Ga", 0.17, 0.3293, 0.6056], ["Ga", 0.334, 0.6672, 0.6058], ["Ga", 0.3325, 0.158, 0.6035], ["Ga", 0.5008, 0.5018, 0.6033], ["Ga", 0.6689, 0.8373, 0.6046], ["Ga", 0.4923, 0.993, 0.6063], ["Ga", 0.6666, 0.3338, 0.6082], ["Ga", 0.8317, 0.6633, 0.607], ["Ga", 0.8403, 0.1733, 0.6061], ["N", 0.17, 0.6691, 0.5914], ["N", 0.3306, 0.9929, 0.5903], ["N", 0.1655, 0.162, 0.5916], ["N", 0.3325, 0.499, 0.592], ["N", 0.5011, 0.833, 0.5912], ["N", 0.5005, 0.3321, 0.5921], ["N", 0.6697, 0.6695, 0.5917], ["N", 0.834, 0.0044, 0.5913], ["N", 0.6651, 0.1654, 0.5947], ["N", 0.8377, 0.498, 0.5938], ["N", 0.9949, 0.8301, 0.5919], ["N", 0.0064, 0.3339, 0.5911], ["Ga", 0.1674, 0.6675, 0.5498], ["Ga", 0.3328, 0.9982, 0.5491], ["Ga", 0.166, 0.1659, 0.5496], ["Ga", 0.3325, 0.5001, 0.5497], ["Ga", 0.4999, 0.8335, 0.5496], ["Ga", 0.5005, 0.3329, 0.5498], ["Ga", 0.6682, 0.668, 0.5496], ["Ga", 0.8337, 0.001, 0.5496], ["Ga", 0.6662, 0.1663, 0.5509], ["Ga", 0.8343, 0.4999, 0.5507], ["Ga", 0.9993, 0.8328, 0.5499], ["Ga", 0.001, 0.3336, 0.5495], ["N", 0.0, 0.5, 0.5358], ["N", 0.1667, 0.8333, 0.5358], ["N", 0.0, 0.0, 0.5358], ["N", 0.1667, 0.3333, 0.5358], ["N", 0.3333, 0.6667, 0.5358], ["N", 0.3333, 0.1667, 0.5358], ["N", 0.5, 0.5, 0.5358], ["N", 0.6667, 0.8333, 0.5358], ["N", 0.5, 0.0, 0.5358], ["N", 0.6667, 0.3333, 0.5358], ["N", 0.8333, 0.6667, 0.5358], ["N", 0.8333, 0.1667, 0.5358], ["Ga", 0.0, 0.5, 0.4935], ["Ga", 0.1667, 0.8333, 0.4935], ["Ga", 0.0, 0.0, 0.4935], ["Ga", 0.1667, 0.3333, 0.4935], ["Ga", 0.3333, 0.6667, 0.4935], ["Ga", 0.3333, 0.1667, 0.4935], ["Ga", 0.5, 0.5, 0.4935], ["Ga", 0.6667, 0.8333, 0.4935], ["Ga", 0.5, 0.0, 0.4935], ["Ga", 0.6667, 0.3333, 0.4935], ["Ga", 0.8333, 0.6667, 0.4935], ["Ga", 0.8333, 0.1667, 0.4935], ["N", 0.1667, 0.6667, 0.4797], ["N", 0.3333, 1.0, 0.4797], ["N", 0.1667, 0.1667, 0.4797], ["N", 0.3333, 0.5, 0.4797], ["N", 0.5, 0.8333, 0.4797], ["N", 0.5, 0.3333, 0.4797], ["N", 0.6667, 0.6667, 0.4797], ["N", 0.8333, 1.0, 0.4797], ["N", 0.6667, 0.1667, 0.4797], ["N", 0.8333, 0.5, 0.4797], ["N", 0.0, 0.8333, 0.4797], ["N", 1.0, 0.3333, 0.4797], ["Ga", 0.1667, 0.6667, 0.4375], ["Ga", 0.3333, 1.0, 0.4375], ["Ga", 0.1667, 0.1667, 0.4375], ["Ga", 0.3333, 0.5, 0.4375], ["Ga", 0.5, 0.8333, 0.4375], ["Ga", 0.5, 0.3333, 0.4375], ["Ga", 0.6667, 0.6667, 0.4375], ["Ga", 0.8333, 1.0, 0.4375], ["Ga", 0.6667, 0.1667, 0.4375], ["Ga", 0.8333, 0.5, 0.4375], ["Ga", 0.0, 0.8333, 0.4375], ["Ga", 1.0, 0.3333, 0.4375], ["N", 0.0, 0.5, 0.4236], ["N", 0.1667, 0.8333, 0.4236], ["N", 0.0, 0.0, 0.4236], ["N", 0.1667, 0.3333, 0.4236], ["N", 0.3333, 0.6667, 0.4236], ["N", 0.3333, 0.1667, 0.4236], ["N", 0.5, 0.5, 0.4236], ["N", 0.6667, 0.8333, 0.4236], ["N", 0.5, 0.0, 0.4236], ["N", 0.6667, 0.3333, 0.4236], ["N", 0.8333, 0.6667, 0.4236], ["N", 0.8333, 0.1667, 0.4236], ["Ga", 0.0, 0.5, 0.3814], ["Ga", 0.1667, 0.8333, 0.3814], ["Ga", 0.0, 0.0, 0.3814], ["Ga", 0.1667, 0.3333, 0.3814], ["Ga", 0.3333, 0.6667, 0.3814], ["Ga", 0.3333, 0.1667, 0.3814], ["Ga", 0.5, 0.5, 0.3814], ["Ga", 0.6667, 0.8333, 0.3814], ["Ga", 0.5, 0.0, 0.3814], ["Ga", 0.6667, 0.3333, 0.3814], ["Ga", 0.8333, 0.6667, 0.3814], ["Ga", 0.8333, 0.1667, 0.3814], ["N", 0.1667, 0.6667, 0.3676], ["N", 0.3333, 1.0, 0.3676], ["N", 0.1667, 0.1667, 0.3676], ["N", 0.3333, 0.5, 0.3676], ["N", 0.5, 0.8333, 0.3676], ["N", 0.5, 0.3333, 0.3676], ["N", 0.6667, 0.6667, 0.3676], ["N", 0.8333, 1.0, 0.3676], ["N", 0.6667, 0.1667, 0.3676], ["N", 0.8333, 0.5, 0.3676], ["N", 0.0, 0.8333, 0.3676], ["N", 1.0, 0.3333, 0.3676], ["H", 0.3333, 1.0, 0.3456], ["H", 0.1667, 0.1667, 0.3456], ["H", 0.3333, 0.5, 0.3456], ["H", 0.5, 0.8333, 0.3456], ["H", 0.6667, 0.6667, 0.3456], ["H", 0.6667, 0.1667, 0.3456], ["H", 0.8333, 0.5, 0.3456], ["H", 0.0, 0.8333, 0.3456], ["H", 1.0, 0.3333, 0.3456], ["Ga", 0.9998, 0.4976, 0.0006], ["Ga", 0.1705, 0.8311, 0.002], ["Ga", 0.0019, 0.0044, 0.0001], ["Ga", 0.162, 0.3322, 0.0001], ["Ga", 0.338, 0.6677, 0.0], ["Ga", 0.3313, 0.1661, 0.9987], ["Ga", 0.4998, 0.5014, 0.9991], ["Ga", 0.6662, 0.8382, 0.9982], ["Ga", 0.5005, 0.0024, 0.001], ["Ga", 0.6634, 0.3357, 0.0001], ["Ga", 0.8295, 0.6659, 0.0004], ["Ga", 0.8292, 0.168, 1.0], ["N", 0.1682, 0.6638, 0.014], ["N", 0.3325, 0.9995, 0.0142], ["N", 0.1664, 0.1681, 0.014], ["N", 0.3309, 0.4983, 0.0133], ["N", 0.4999, 0.8353, 0.0142], ["N", 0.4972, 0.3347, 0.0141], ["N", 0.6676, 0.672, 0.0137], ["N", 0.8344, 0.0026, 0.0129], ["N", 0.6661, 0.1709, 0.0145], ["N", 0.834, 0.5012, 0.0132], ["N", 0.0013, 0.834, 0.0128], ["N", 0.9966, 0.3316, 0.0144], ["Ga", 0.1673, 0.666, 0.0562], ["Ga", 0.3338, 0.0007, 0.0561], ["Ga", 0.1672, 0.1671, 0.0559], ["Ga", 0.3332, 0.4995, 0.0556], ["Ga", 0.5002, 0.8336, 0.056], ["Ga", 0.4993, 0.3336, 0.0558], ["Ga", 0.6665, 0.6677, 0.0557], ["Ga", 0.8331, 0.0001, 0.0555], ["Ga", 0.6669, 0.1676, 0.0562], ["Ga", 0.8332, 0.4998, 0.0558], ["Ga", 0.9999, 0.8335, 0.0558], ["Ga", 0.9996, 0.3327, 0.0562], ["N", 0.0, 0.5, 0.0699], ["N", 0.1667, 0.8333, 0.0699], ["N", 0.0, 0.0, 0.0699], ["N", 0.1667, 0.3333, 0.0699], ["N", 0.3333, 0.6667, 0.0699], ["N", 0.3333, 0.1667, 0.0699], ["N", 0.5, 0.5, 0.0699], ["N", 0.6667, 0.8333, 0.0699], ["N", 0.5, 0.0, 0.0699], ["N", 0.6667, 0.3333, 0.0699], ["N", 0.8333, 0.6667, 0.0699], ["N", 0.8333, 0.1667, 0.0699], ["Ga", 0.0, 0.5, 0.1121], ["Ga", 0.1667, 0.8333, 0.1121], ["Ga", 0.0, 0.0, 0.1121], ["Ga", 0.1667, 0.3333, 0.1121], ["Ga", 0.3333, 0.6667, 0.1121], ["Ga", 0.3333, 0.1667, 0.1121], ["Ga", 0.5, 0.5, 0.1121], ["Ga", 0.6667, 0.8333, 0.1121], ["Ga", 0.5, 0.0, 0.1121], ["Ga", 0.6667, 0.3333, 0.1121], ["Ga", 0.8333, 0.6667, 0.1121], ["Ga", 0.8333, 0.1667, 0.1121], ["N", 0.1667, 0.6667, 0.1259], ["N", 0.3333, 1.0, 0.1259], ["N", 0.1667, 0.1667, 0.1259], ["N", 0.3333, 0.5, 0.1259], ["N", 0.5, 0.8333, 0.1259], ["N", 0.5, 0.3333, 0.1259], ["N", 0.6667, 0.6667, 0.1259], ["N", 0.8333, 1.0, 0.1259], ["N", 0.6667, 0.1667, 0.1259], ["N", 0.8333, 0.5, 0.1259], ["N", 0.0, 0.8333, 0.1259], ["N", 1.0, 0.3333, 0.1259], ["Ga", 0.1667, 0.6667, 0.1682], ["Ga", 0.3333, 1.0, 0.1682], ["Ga", 0.1667, 0.1667, 0.1682], ["Ga", 0.3333, 0.5, 0.1682], ["Ga", 0.5, 0.8333, 0.1682], ["Ga", 0.5, 0.3333, 0.1682], ["Ga", 0.6667, 0.6667, 0.1682], ["Ga", 0.8333, 1.0, 0.1682], ["Ga", 0.6667, 0.1667, 0.1682], ["Ga", 0.8333, 0.5, 0.1682], ["Ga", 0.0, 0.8333, 0.1682], ["Ga", 1.0, 0.3333, 0.1682], ["N", 0.0, 0.5, 0.182], ["N", 0.1667, 0.8333, 0.182], ["N", 0.0, 0.0, 0.182], ["N", 0.1667, 0.3333, 0.182], ["N", 0.3333, 0.6667, 0.182], ["N", 0.3333, 0.1667, 0.182], ["N", 0.5, 0.5, 0.182], ["N", 0.6667, 0.8333, 0.182], ["N", 0.5, 0.0, 0.182], ["N", 0.6667, 0.3333, 0.182], ["N", 0.8333, 0.6667, 0.182], ["N", 0.8333, 0.1667, 0.182], ["Ga", 0.0, 0.5, 0.2243], ["Ga", 0.1667, 0.8333, 0.2243], ["Ga", 0.0, 0.0, 0.2243], ["Ga", 0.1667, 0.3333, 0.2243], ["Ga", 0.3333, 0.6667, 0.2243], ["Ga", 0.3333, 0.1667, 0.2243], ["Ga", 0.5, 0.5, 0.2243], ["Ga", 0.6667, 0.8333, 0.2243], ["Ga", 0.5, 0.0, 0.2243], ["Ga", 0.6667, 0.3333, 0.2243], ["Ga", 0.8333, 0.6667, 0.2243], ["Ga", 0.8333, 0.1667, 0.2243], ["N", 0.1667, 0.6667, 0.2381], ["N", 0.3333, 1.0, 0.2381], ["N", 0.1667, 0.1667, 0.2381], ["N", 0.3333, 0.5, 0.2381], ["N", 0.5, 0.8333, 0.2381], ["N", 0.5, 0.3333, 0.2381], ["N", 0.6667, 0.6667, 0.2381], ["N", 0.8333, 1.0, 0.2381], ["N", 0.6667, 0.1667, 0.2381], ["N", 0.8333, 0.5, 0.2381], ["N", 0.0, 0.8333, 0.2381], ["N", 1.0, 0.3333, 0.2381], ["H", 0.3333, 1.0, 0.2601], ["H", 0.1667, 0.1667, 0.2601], ["H", 0.3333, 0.5, 0.2601], ["H", 0.5, 0.8333, 0.2601], ["H", 0.6667, 0.6667, 0.2601], ["H", 0.6667, 0.1667, 0.2601], ["H", 0.8333, 0.5, 0.2601], ["H", 0.0, 0.8333, 0.2601], ["H", 1.0, 0.3333, 0.2601], ["Ta", 0.632, 0.4921, 0.6677], ["N", 0.029, 0.423, 0.7548], ["O", 0.8395, 0.6712, 0.9594], ["O", 0.461, 0.4188, 0.799], ["Ta", 0.5064, 0.8222, 0.6692], ["O", 0.9444, 0.3322, 0.9036], ["O", 0.159, 0.8689, 0.8418], ["O", 0.8171, 0.1801, 0.9599], ["O", 0.8588, 0.2872, 0.8538], ["O", 0.2312, 0.1026, 0.8005], ["O", 0.6197, 0.8381, 0.7905], ["Ga", 0.9735, 0.8254, 0.6635], ["N", 0.3542, 0.7441, 0.8569], ["N", 0.5044, 0.3517, 0.91], ["Ta", 0.2715, 0.579, 0.8803], ["O", 0.0661, 0.1114, 0.7537], ["Ga", 0.91, 0.4231, 0.7269], ["O", 0.5234, 0.5234, 0.6429], ["Ga", 0.2889, 0.2308, 0.6662], ["O", 0.1507, 0.7897, 0.9608], ["O", 0.3522, 0.3105, 0.7438], ["O", 0.2953, 0.0108, 0.7423], ["O", 0.8089, 0.8912, 0.7399], ["Ga", 0.0127, 0.25, 0.7655], ["O", 0.6262, 0.6708, 0.8276], ["Ga", 0.189, 0.1841, 0.9421], ["O", 0.8146, 0.6537, 0.6484], ["O", 0.3276, 0.1886, 0.8606], ["O", 0.5312, 0.8703, 0.9075], ["O", 0.5625, 0.9707, 0.7495], ["Ta", 0.3956, 0.1841, 0.7239], ["O", 0.485, 0.1271, 0.691], ["Ga", 0.1956, 0.241, 0.8706], ["O", 0.0139, 0.4642, 0.6927], ["Ta", 0.519, 0.2283, 0.8816], ["Ta", 0.546, 0.6052, 0.7886], ["O", 0.0124, 0.1282, 0.8557], ["O", 0.1907, 0.3076, 0.6461], ["N", 0.9888, 0.1592, 0.6935], ["Ga", 0.0631, 0.9722, 0.7792], ["O", 0.3838, 0.6481, 0.7959], ["N", 0.2674, 0.7232, 0.7568], ["O", 0.6821, 0.9971, 0.6887], ["Ga", 0.9798, 0.3147, 0.9419], ["O", 0.398, 0.5833, 0.9054], ["O", 0.1162, 0.6009, 0.81], ["Ta", 0.4402, 0.8375, 0.7773], ["N", 0.6458, 0.8661, 0.9583], ["O", 0.4563, 0.0527, 0.8561], ["N", 0.5791, 0.1435, 0.9103], ["Ga", 0.1022, 0.6405, 0.6705], ["O", 0.958, 0.9708, 0.6449], ["Ga", 0.8422, 0.035, 0.665], ["O", 0.344, 0.6721, 0.9594], ["O", 0.9798, 0.6017, 0.8625], ["Ta", 0.6479, 0.496, 0.9315], ["O", 0.0774, 0.5007, 0.6431], ["Ta", 0.8668, 0.4333, 0.8805], ["Ta", 0.0088, 0.8284, 0.9448], ["Ga", 0.9742, 0.0149, 0.7178], ["O", 0.6814, 0.3635, 0.8638], ["O", 0.8959, 0.9339, 0.8009], ["O", 0.6409, 0.3521, 0.9607], ["O", 0.1242, 0.297, 0.9605], ["Ta", 0.8671, 0.1406, 0.8718], ["O", 0.5185, 0.0377, 0.962], ["Ta", 0.8468, 0.7164, 0.7351], ["O", 0.0266, 0.4876, 0.9607], ["O", 0.6722, 0.8751, 0.6442], ["N", 0.1688, 0.7847, 0.698], ["N", 0.7061, 0.9725, 0.8538], ["Ga", 0.1781, 0.6456, 0.9446], ["O", 0.2167, 0.4131, 0.8604], ["Ga", 0.1734, 0.8147, 0.7384], ["O", 0.4446, 0.9512, 0.6454], ["Ta", 0.7684, 0.8537, 0.8329], ["O", 0.155, 0.6059, 0.9066], ["O", 0.3199, 0.1187, 0.6421], ["O", 0.8629, 0.5596, 0.7261], ["O", 0.4846, 0.6764, 0.6938], ["O", 0.8077, 0.0663, 0.9098], ["Ga", 0.4904, 0.1829, 0.943], ["O", 0.6632, 0.3624, 0.648], ["Ga", 0.2354, 0.7587, 0.83], ["O", 0.5604, 0.2152, 0.7402], ["Ga", 0.2977, 0.2835, 0.783], ["N", 0.5257, 0.5433, 0.9596], ["O", 0.2327, 0.073, 0.6925], ["Ga", 0.5155, 0.9152, 0.8667], ["N", 0.3212, 0.1511, 0.9586], ["Ta", 0.6078, 0.0885, 0.7153], ["O", 0.2388, 0.4256, 0.6982], ["O", 0.6663, 0.667, 0.9146], ["Ga", 0.7786, 0.9659, 0.7713], ["Ga", 0.014, 0.7838, 0.8692], ["O", 0.3697, 0.9083, 0.8052], ["O", 0.0234, 0.0004, 0.9592], ["Ta", 0.6489, 0.0169, 0.9338], ["Ta", 0.5328, 0.6892, 0.9363], ["O", 0.8378, 0.1438, 0.7777], ["O", 0.3675, 0.6877, 0.6449], ["N", 0.0187, 0.8089, 0.759], ["N", 0.9274, 0.8408, 0.7008], ["N", 0.1314, 0.8138, 0.6467], ["Ta", 0.3021, 0.9499, 0.6747], ["O", 0.1413, 0.2109, 0.9075], ["O", 0.81, 0.4976, 0.9126], ["N", 0.0377, 0.835, 0.9072], ["O", 0.4281, 0.8914, 0.6975], ["N", 0.4434, 0.3512, 0.6897], ["Ta", 0.4287, 0.504, 0.7128], ["Ta", 0.183, 0.5464, 0.7788], ["O", 0.1818, 0.3582, 0.7873], ["O", 0.7062, 0.6463, 0.7679], ["O", 0.6448, 0.578, 0.7059], ["O", 0.7819, 0.2439, 0.7155], ["Ta", 0.0672, 0.3355, 0.6749], ["Ga", 0.3037, 0.0488, 0.8333], ["O", 0.4495, 0.5773, 0.7504], ["O", 0.8922, 0.2019, 0.645], ["O", 0.8766, 0.8159, 0.8561]]}, "definitions": "The barrier for holes is the channel's valence edge less the insulator's, and that for electrons is the insulator's conduction edge less the channel's. By our own rule, the glass's valence edge passes over one filled level for every 20 anions, which in oxides usually puts it 0.2 to 0.7 eV under the highest, and with nitrogen can put it further. Its conduction edge passes over up to as many empty levels that are spread over fewer than ten atoms.", "run_times": ["r²SCAN and HSE06 on the channel's crystal (4 atoms): 11 s on 16 vCPUs (Intel Xeon).", "melt, quench and vibrations of the glass with PET-MAD, 6 runs (107 atoms): 861 to 2,246 s each on 4 vCPUs (AMD EPYC, Intel Xeon).", "r²SCAN relaxation of the glass in the DFT code, 6 runs (107 atoms): 145 to 1,886 s each on 16 vCPUs (AMD EPYC).", "levels of the glass in the DFT code, once with HSE06 and twice with dielectric-dependent PBE0, 6 runs (107 atoms): 310 to 446 s each on 16 vCPUs (AMD EPYC, Intel Xeon).", "melt and quench of the insulator on the channel with PET-MAD, 10 runs (289 atoms): 1,033 to 3,364 s each on 16 vCPUs (AMD EPYC).", "r²SCAN relaxation of the stack in the DFT code, 10 runs (379 atoms): 379 to 850 s each on 16 vCPUs (AMD EPYC, Intel Xeon)."]}